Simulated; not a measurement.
{"formula": "Ca2Mn2Si4O11(OH)4·2H2O", "space_group": "C2", "property": "piezoelectric response", "method": {"name": "r²SCAN+U (U = 1.7 eV on Mn), from the Berry phases and stresses of strained cells, the Born charges and the vibrations at Γ, at 0 K, with those charges from Berry phases, and with the electronic permittivity in HSE06, in its magnetic order", "program": "dft", "known_error": "In our tests of r²SCAN on three crystals like wurtzite, d₃₃ was 2 to 20% from the measured one, and a soft crystal's coefficients, or those whose electrons' and atoms' parts largely cancel, can be much further off; none of those tests was on a magnet."}, "notes": ["Perturbation theory here doesn't take r²SCAN with spin, so the electronic permittivity, on which k² and g rest in part, is HSE06's. In our tests HSE06's electronic permittivity was 5% below the measured one in MnO, and 7 to 25% below PBEsol+U's in four oxides. The H nuclei's zero-point motion is left out, and can change the response greatly where a hydrogen bond is short or a group of atoms turns easily.", "The coefficients are the independent ones of one domain, in Voigt's notation, with x along a and y in the plane of a and b. e is for a held strain, and d for a free crystal. Both change sign in the inverted crystal.", "The remaining notes are on the crystal's structure and ground state.", "In our tests on oxides, the gap in r²SCAN with a U missed measured ones by 0.5 eV on average, and was about as often too wide as too narrow.", "r²SCAN+U can choose the wrong magnetic order, or give one to a crystal that really has none."], "caution": "The crystal's structure or ground state is in some doubt; see the notes after the results.", "values": {"largest_longitudinal_e_C_per_m2": 0.16, "largest_longitudinal_d_pC_per_N": 1.8, "largest_shear_d_pC_per_N": 3.3, "size_of_hydrostatic_d_pC_per_N": 0.7, "largest_longitudinal_g_mV_m_per_N": 29.2, "largest_thickness_coupling_k2_percent": 0.3, "largest_shear_thickness_coupling_k2_percent": 0.7, "largest_clamped_film_e31f_C_per_m2": 0.21, "largest_harvesting_figure_GPa": 0.75, "e_C_per_m2": {"e14": 0.07, "e16": 0.05, "e21": -0.06, "e22": 0.08, "e23": 0.05, "e25": 0.13, "e34": 0.14, "e36": -0.05}, "d_pC_per_N": {"d14": 1.6, "d16": 1.2, "d21": -0.6, "d22": 0.9, "d23": 0.4, "d25": 2.4, "d34": 3.3, "d36": -1.3}, "elastic_constants_GPa": {"C11": 128, "C12": 51.5, "C13": 57.8, "C22": 130, "C23": 43.0, "C33": 184, "C44": 41.0, "C55": 55.5, "C66": 39.7, "C15": -24.4, "C25": -10.7, "C35": -14.2, "C46": 0.0}}, "structure": {"cell": {"a": 9.089, "b": 6.194, "c": 11.987, "beta": 90.89}, "sites": [["Ca", "4c", 0.2006, 0, 0.7538], ["Mn", "4c", 0.2489, 0.7571, 0.4984], ["H", "4c", 0.1148, 0.01, 0.3747], ["H", "4c", 0.0869, 0.8563, 0.1875], ["H", "4c", 0.1283, 0.095, 0.1743], ["H", "4c", 0.2199, 0.253, 0.9817], ["Si", "4c", 0.0348, 0.5069, 0.6522], ["Si", "4c", 0.1054, 0.5244, 0.8951], ["O", "2a", 0, 0.5618, 0], ["O", "4c", 0.0088, 0.5161, 0.2124], ["O", "4c", 0.0601, -0.0026, 0.2148], ["O", "4c", 0.1273, 0.5027, 0.4046], ["O", "4c", 0.1282, 0.7249, 0.629], ["O", "4c", 0.1393, 0.009, 0.4541], ["O", "4c", 0.1324, 0.2906, 0.6347], ["O", "4c", 0.1853, 0.2844, 0.9035], ["O", "4c", 0.2237, 0.7144, 0.8852]], "relaxed_in": "r²SCAN+U (U = 1.7 eV on Mn)", "starting_structure": "a calculated one from the Materials Project"}, "ground_state": {"method": "r²SCAN+U", "program": "dft", "energy_above_hull_meV_per_atom": 15, "magnetic_order": "ferromagnetic", "kind_of_order_is_decided_in_this_method": false}, "notes_on_the_results": {"notes": ["The longitudinal e is largest in size along (x, y, z) = (0.29, 0.65, 0.70), at +0.16 C/m². Of that, +0.04 comes from the electrons with the atoms held, and +0.12 from the atoms' shifts, to which the vibration at 92 cm⁻¹ (63% O and 18% Si, by kinetic energy) gives +0.06.", "A plate's most nearly longitudinal thickness vibration has a coupling k² of up to 0.3%, with the plate's normal along (x, y, z) = (0.36, 0.69, 0.63). Along it, the static permittivity with the cell held is 7.0, and the stiffness against stretching is 128 GPa. A shear thickness vibration's k² is up to 0.7%, with the normal along (x, y, z) = (0.07, 0.00, 1.00). Its motion is along (x, y, z) = (0.00, 1.00, 0.00), with an e of 0.14 C/m² in size and a stiffness at zero field of 40.9 GPa. The static permittivity along that normal is 7.1.", "In a film that its substrate holds in the plane, the transverse coefficient e₃₁,f, which is the charge on its faces for a stretch in the plane, is up to 0.21 C/m² in size, with the film's normal along (x, y, z) = (0.29, 0.69, 0.66). With that normal, e₃₁,f is −0.21 C/m² for a stretch along (x, y, z) = (−0.64, −0.38, 0.67), against −0.04 for one across that. Of the −0.21, −0.02 comes from the electrons with the atoms held, and −0.19 from the atoms' shifts. The harvesting figure e₃₁,f²/ε is up to 0.75 GPa, with the normal along (x, y, z) = (0.27, 0.72, 0.64), where the film's relative permittivity is 7.0.", "In size, the largest longitudinal d is 1.8 pC/N, along (x, y, z) = (0.26, 0.65, 0.71). The largest voltage coefficient g of a plate with electrodes on its faces, which is d over the free crystal's permittivity, both along its normal, is 29.2 mV m/N, along (x, y, z) = (0.24, 0.66, 0.71). The largest shear coefficient of any cut is 3.3 pC/N in size, with the field along (x, y, z) = (0.07, 0.00, 1.00), and the shear in a plane that contains the field. The hydrostatic coefficient, which is the polarisation that an equal pressure on all sides gives, is 0.7 pC/N in size. For a field along the polar axis, in whichever sense gives the larger result, the least of the three principal strain coefficients is −1.2 pC/N.", "For comparison, the crystal was relaxed again and calculated wholly in PBEsol, with a U of 3.9 eV on Mn. Its volume there is 0.6% smaller. Its gap on the k-mesh is then 1.46 eV. That gives a largest longitudinal e of 0.20 C/m² and d of 2.1 pC/N. That relaxation, and any run in PBEsol with phonons or Berry phases, count in this record's times, but not in its values.", "The remaining notes are on the crystal's structure and ground state.", "The magnetic order is undecided, since the lowest states are too close to rank with confidence.", "The gap depends on the order: in r²SCAN+U and on the same k-points, another state, with opposed spins and no net moment, has a gap that is 0.15 eV wider."]}, "run_times": {"this_property": ["r²SCAN+U finite-difference Γ-point phonons with their ground state (33 atoms, 50 k-points, spin-polarised): 23 min on 16 vCPUs (AMD EPYC).", "r²SCAN+U single point with Berry-phase polarisation, 110 runs (33 atoms, 108 k-points, spin-polarised): 27 to 99 s each on 16 vCPUs, summing to 80 min.", "HSE06 single point (33 atoms, 16 k-points, spin-polarised): 3.3 min on 16 vCPUs (AMD EPYC).", "HSE06 DFPT permittivity and Born charges with their ground state (33 atoms, 16 k-points, further k-points of its own for the field's response, spin-polarised): 5.0 min on 32 vCPUs (AMD EPYC).", "PBEsol+U single point, 2 runs (33 atoms, 30 k-points, spin-polarised): 25 to 29 s each on 4 vCPUs (AMD EPYC).", "PBEsol+U single point (33 atoms, 128 k-points, spin-polarised): 30 s on 16 vCPUs (AMD EPYC).", "PBEsol+U search for the lowest filling of the orbitals (33 atoms, 9 k-points, spin-polarised, light settings): 14 s on 4 vCPUs (AMD EPYC).", "PBEsol+U relaxation (33 atoms, 30 k-points, spin-polarised, 8 steps): 32 s on 16 vCPUs (AMD EPYC).", "PBEsol+U single point with band energies, 2 runs (33 atoms, 128 k-points, spin-polarised): 39 s (bands at 15 k-points) and 58 s (bands at 73 k-points) on 16 vCPUs (AMD EPYC).", "PBEsol+U DFPT Γ-point phonons, permittivity and Born charges with their ground state (33 atoms, 75 k-points, further k-points of its own for the field's response, spin-polarised): 6.2 min on 16 vCPUs (AMD EPYC).", "PBEsol+U single point with Berry-phase polarisation, 9 runs (33 atoms, 108 k-points, spin-polarised): 21 to 42 s each on 16 vCPUs (AMD EPYC), summing to 4.8 min.", "Together these used 35 vCPU-hours."]}}